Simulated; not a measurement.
{"formula": "Cd2GeSiAs4", "space_group": "I-4", "property": "large polarons", "method": {"name": "r²SCAN+rVV10, by Fröhlich's model and Feynman's solution of it, from the band masses, the Born charges and the vibrations at Γ, with the response to a field in r²SCAN", "program": "dft", "known_error": "In our tests on six simple semiconductors and halides, the electrons' coupling lay within 20% of the value that follows from measurements in five (listed by Devreese, arXiv:cond-mat/0004497) and was half of it in CuCl (whose measured phonon we took from memory), and holes, edges of d or f bands and compounds of Pb, Bi or Po weren't tested."}, "notes": ["Spin–orbit coupling is left out. Where an edge is made of the levels of As, other than s levels, it can change that carrier's mass severalfold, and the other values change with the mass.", "Masses are in electron masses, at the polar phonons' energy from each band edge, and α is the Fröhlich coupling. The model leaves out short-range forces, which can trap a carrier whatever its α."], "caution": "Some of these results are doubtful; see the notes after them.", "values": {"electron_frohlich_coupling": 0.067, "electron_polaron_binding_meV": 1.8, "electron_polaron_mass_m_e": 0.057, "hole_frohlich_coupling": 0.129, "hole_polaron_binding_meV": 3.4, "hole_polaron_mass_m_e": 0.18, "mean_longitudinal_polar_phonon_meV": 27}, "structure": {"cell": {"a": 5.925, "c": 11.07}, "sites": [["Cd", "2a", 0, 0, 0], ["Cd", "2c", 0, 0.5, 0.25], ["Ge", "2b", 0, 0, 0.5], ["Si", "2d", 0, 0.5, 0.75], ["As", "8g", 0.2159, 0.2557, 0.6278]], "relaxed_in": "r²SCAN+rVV10", "starting_structure": "a calculated one from the Open Quantum Materials Database"}, "ground_state": {"method": "r²SCAN+rVV10", "program": "dft", "energy_above_hull_meV_per_atom": 0, "magnetic_order": "none"}, "notes_on_the_results": {"notes": ["ε∞ is 12.65 and ε₀ is 15.0, and 1/ε∞ − 1/ε₀, as a mean over directions, is 0.0124. The longitudinal polar modes that screen most lie between 13 and 48 meV. One mean stands for them only roughly.", "Electrons, at Γ: the conductivity mass is 0.056, and α uses ⟨√m⟩² = 0.054. Summed over the polar modes, α is 0.07, and with a mean phonon of 27 meV the length √(ħ/2mω) is 51.3 Å. The polaron is bound by 1.8 meV, and its mass is 0.057.", "Holes, at Γ: the conductivity mass is 0.17, and α uses ⟨√m⟩² = 0.19. Summed over the polar modes, α is 0.13, and with a mean phonon of 27 meV the length √(ħ/2mω) is 27.3 Å. The polaron is bound by 3.4 meV, and its mass is 0.18. With the band's anisotropy, the coupling adds to the polaron's mass, to first order, as α = 0.18 would in a round band. By direction and band, the masses run from about 0.046 to 0.43 or more, so one mass stands for them only roughly.", "Each band within 0.12 eV of an edge is calculated out to 0.4 Å⁻¹ from it, and interpolated smoothly between the calculated directions. The conductivity mass is from the carriers' mean squared speed in those bands, by Boltzmann's weights. Their kT is set to two fifths of the phonons' energy, so that a parabolic band's current would be carried at that energy.", "For the coupling and the range of masses, a band is taken as a parabola in each direction, which understates α and the polaron's mass where it flattens further out. Where it doesn't reach the phonons' energy, the parabola is fitted where it comes nearest to that, and is rough. In the coupling, a split-off band counts by its Boltzmann factor at 300 K, or is left out if it's over 0.04 eV away and flat in some direction. A polaron's mass is the conductivity mass times the factor that Feynman's whole solution gives for the ellipsoid that best fits its band.", "With so narrow a calculated gap, ε∞ and a light band's mass can be far off, and the polarons' values with them.", "The remaining notes are on the crystal's structure and ground state.", "At its size, the gap in r²SCAN+rVV10 is typically 20 to 40% too narrow, by our tests, and can be under half the real one."]}, "run_times": {"this_property": ["r²SCAN+rVV10 finite-difference Γ-point phonons with their ground state (8 atoms, 200 k-points): 6.1 min on 16 vCPUs (Intel Xeon).", "r²SCAN DFPT permittivity and Born charges with their ground state (8 atoms, 200 k-points, 5,280-point k-mesh for the field's response in a reduced basis): 46 min on 32 vCPUs (Intel Xeon).", "r²SCAN+rVV10 single point with band energies (8 atoms, 128 k-points, bands at 49 k-points): 26 s on 4 vCPUs (AMD EPYC).", "Together these used 26 vCPU-hours."]}}